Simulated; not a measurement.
{"formula": "Ni2Al", "space_group": "Pnma", "property": "relaxed structure and formation energy", "method": {"name": "r²SCAN", "program": "dft", "known_error": "On alloys and other crystals with few anions or none in our tests, it missed measured formation enthalpies by 0.05 eV per atom and volumes by 1.5% on average. Its competing phases and elements may have used any of our builds. Put on one zero, their energies agreed within 0.13 meV per atom in nine of ten, but about one magnetic run in fifty ended in another state."}, "notes": ["A learned potential took the relaxation's first steps, and DFT finished it. No distortion of lower symmetry was looked for, except any that an order of spins or orbitals brings, so the crystal may be unstable against one.", "The hull is built from a list of measured and predicted phases of these elements, in the same method. Most of those were relaxed by a learned potential and then loosely by DFT, which in a few left the potential's cell as it was.", "In our tests the cohesive energies of 22 transition metals missed by 0.4 eV per atom on average, and a compound carries its elements' errors in proportion.", "The states at the Fermi level are averaged over about 0.1 eV.", "A label such as Ni1 counts that element's sites, in the structure's order.", "The formation energy is relative to ferromagnetic fcc Ni and fcc Al."], "values": {"formation_energy_eV_per_atom": -0.429, "energy_above_hull_meV_per_atom": 86, "cohesive_energy_eV_per_atom": 4.73, "band_gap_eV": 0.0, "states_at_fermi_level_per_eV_per_atom": 0.57, "unenhanced_sommerfeld_coefficient_mJ_per_K2_per_mol_of_atoms": 1.35, "density_g_per_cm3": 7.08, "volume_Å3_per_atom": 11.28, "magnetic_order": "none", "dimensions_of_bonding": 3, "is_polar": false, "nearest_neighbours_Å": {"Ni–Al": 2.4}, "neighbours": {"Ni1": "4 Al at 2.40 Å and 8 Ni at 2.41 to 2.77 Å", "Ni2": "5 Al (2 at 2.47, 2 at 2.49 and 1 at 2.61 Å) and 8 Ni at 2.50 to 2.77 Å", "Al": "9 Ni at 2.40 to 2.61 Å and 2 Al at 2.69 Å"}, "lowest_mixture_of_other_formulas": [{"formula": "Ni5Al3", "space_group": "Cmmm", "share_of_atoms": 0.667, "formation_energy_eV_per_atom": -0.559, "structure_is_from": "the Materials Project"}, {"formula": "Ni3Al", "space_group": "Pm-3m", "share_of_atoms": 0.333, "formation_energy_eV_per_atom": -0.424, "structure_is_from": "the Materials Project"}], "energy_above_that_mixture_meV_per_atom": 85}, "structure": {"cell": {"a": 5.95, "b": 2.692, "c": 8.454}, "sites": [["Ni", "4c", 0.0989, 0.25, 0.0958], ["Ni", "4c", 0.1499, 0.25, 0.4211], ["Al", "4c", 0.1256, 0.25, 0.7296]], "relaxed_in": "r²SCAN", "before_relaxation": {"source": "a calculated one from the Alexandria database", "space_group": "Pnma", "cell": {"a": 6.064, "b": 2.706, "c": 8.531}, "sites": [["Ni", "4c", 0.0952, 0.25, 0.0981], ["Ni", "4c", 0.1537, 0.25, 0.4213], ["Al", "4c", 0.1255, 0.25, 0.7258]]}}, "notes_on_the_results": {"notes": ["The crystal lies 86 meV per atom above another structure of this formula, one built by analogy with a form of Pt₂Al, in space group Pmma. That structure has a formation energy of −0.515 eV per atom and 11.2 Å³ per atom, and is listed with 24 atoms in its primitive cell. On its own mesh of k-points, that structure's gap is zero in r²SCAN.", "No lower state came from starting with parallel or opposed spins."]}, "run_times": {"relaxation_and_ground_state": ["The learned potential PET-OMat, first guess at the structure, which DFT may not use (12 atoms): 10 s on 4 vCPUs (AMD EPYC).", "r²SCAN single point, 9 runs (12 atoms): from 11 s (216 k-points, light settings) to 46 s (630 k-points) on 4 vCPUs (Intel Xeon), summing to 4.6 min.", "r²SCAN single point, 2 runs (12 atoms, 216 k-points, spin-polarised, light settings): 7 to 12 s each on 16 vCPUs (Intel Xeon).", "r²SCAN relaxation, 2 runs (12 atoms): 12 s (300 k-points, 8 steps) and 32 s (630 k-points, 5 steps) on 16 vCPUs (Intel Xeon).", "r²SCAN single point with band energies (12 atoms, 330 k-points, bands at 293 k-points): 16 s on 16 vCPUs (Intel Xeon).", "Together these used 40 vCPU-minutes."]}}